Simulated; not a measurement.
{"formula": "TlHgGaF6", "space_group": "P312", "property": "point defect", "of": {"defect": "Ga on Hg's site"}, "method": {"name": "HSE06 supercell at one k-point, with the atoms held where r²SCAN left them after a search in PBEsol, and corrected for its size", "program": "VASP 6.6.1, with our DFT code for the band gap and the permittivities, and pydefect 0.10.1 for the correction"}, "notes": ["Charges from +1 to −1 were calculated, in a supercell of 54 atoms whose images lie 9.9 Å apart. There, at one mean-value k-point, away from Γ, VASP relaxed ten defect structures with PBEsol, and then, with r²SCAN, the best at each charge that the defect held. A relaxation stops, often at its first step in the second functional, once it is predicted to gain under 4 meV more in the first or 8 meV in the second, and that gain is counted. One that runs out of steps may have up to 50 meV left. The size correction (after Kumagai and Oba) uses a static permittivity of 8.3 to 15.1 by axis.", "Only the nearest neighbours are listed, so longer bonds may be left out.", "In such a compound of Tl, HSE06's gap may be too wide as well as too narrow, and the levels' depths err with it.", "The remaining notes are on the crystal's structure and ground state.", "Without spin–orbit coupling, the gap in r²SCAN of a halide of Tl or Pb is typically about 10% too narrow."], "structure": {"cell": {"a": 5.726, "c": 5.65}, "sites": [["Tl", "1a", 0, 0, 0], ["Hg", "1d", "1/3", "2/3", 0.5], ["Ga", "1f", "2/3", "1/3", 0.5], ["F", "6l", 0.4016, 0.0525, 0.6914]], "relaxed_in": "r²SCAN", "starting_structure": "a calculated one from the Alexandria database"}, "values": {"host_band_gap_eV": 3.89, "stable_charges": [1, 0], "further_charges_may_be_stable": true, "transition_levels": [{"charges": "+1/0", "above_valence_band_eV": 2.69, "below_conduction_band_eV": 1.2}]}, "ground_state": {"method": "r²SCAN", "program": "our DFT code", "energy_above_hull_meV_per_atom": 36, "magnetic_order": "none"}, "notes_on_the_results": {"notes": ["VASP then ran HSE06 on two of the defect's structures and on the perfect cell, with the atoms held. Those are the states that were stable in r²SCAN or might become so, and the hybrid hasn't tested any other charge. The valence-band top is the perfect cell's highest level, moved by r²SCAN's step from its k-point to the true top, and the gap of 3.9 eV is HSE06's by our DFT code. These values leave out spin–orbit coupling, which narrows the ground state's gap by 0.03 eV.", "As the Fermi level rises through the gap, the defect's charge goes from +1 to 0. (+1/0) lies 2.69 eV above the valence-band top and 1.20 eV below the conduction-band bottom. No negative state was found to be stable in the gap (but no starting structure put a second electron into the first one's distortion).", "Counting from the valence-band top, the study from r²SCAN's energies, in the same gap, has (+1/0) at 1.84 eV. That study's energy at a charge of 0 isn't plain r²SCAN's, whose self-interaction tends to spread a carrier. The trapped electron's energy is taken from its orbital, as calculated in the same structure without that carrier.", "At a charge of +1, it has 6 F at 1.93 Å, where Hg had 6 F at 2.31 Å. At a charge of 0, with one unpaired electron and 68% of the atoms' spin on one Hg, it has 6 F at 1.91 Å, where Hg had 6 F at 2.31 Å.", "With self-interaction taken out, the study in r²SCAN traps an electron 2.05 eV from the conduction-band bottom, at a charge of 0. Methods can differ by half an eV or more on such a carrier, even on one structure."], "on_the_method": {"known_error": "This sort of defect wasn't checked systematically, but donors' levels deeper than 0.1 eV were 0.3 eV from measured ones on average, and anion vacancies' 0.5 eV."}}, "run_times": {"this_property": ["Our DFT code, r²SCAN single point (9 atoms, 7×7×7 k-mesh): 8 s on 4 vCPUs (AMD EPYC).", "Our DFT code, HSE06 single point with band energies (9 atoms, 4×4×4 k-mesh, bands at 1 k-point): 15 s on 16 vCPUs (AMD EPYC).", "Our DFT code, r²SCAN single point with band energies (9 atoms, 5×5×5 k-mesh, bands at 4 k-points): 5 s on 4 vCPUs (AMD EPYC).", "Our DFT code, r²SCAN DFPT Γ-point phonons, permittivity and Born charges with their ground state (9 atoms, 4×4×4 k-mesh, further k-points of its own for the field's response): 11 s on 16 vCPUs (AMD EPYC).", "pydefect, finite-size charge corrections, 15 runs: 2 to 5 s each on 4 vCPUs (AMD EPYC), summing to 41 s.", "Its runs, timed or not, include those on the perfect crystal, and the semilocal search for the defect's structures."]}}